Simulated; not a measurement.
{"formula": "VRuRh", "space_group": "P3m1", "property": "optical response and colour of a metal", "method": {"name": "r²SCAN", "program": "dft", "known_error": "In our tests on 21 metals, its reflectance near 633 nm missed the measured one by 4 percentage points in the median, but by 19 to 28 in copper, TiN and AuAl₂, and in an earlier test by 38 in VN."}, "notes": ["The spectrum is that of independent particles, without local fields or spin–orbit coupling. The free electrons' damping isn't calculated, but taken as 0.1 eV. The transitions between bands are smeared by 0.1 eV, and their lifetimes, which would smooth peaks and dips, are left out.", "A reflectance is a flat surface's at normal incidence, and the colour is that of its mirror reflection in daylight. They and ε are means over polarisations. The film is free-standing and has that mean ε, and the sunlight is AM1.5G. The sphere is far smaller than the wavelength, and a value for a range is a mean over photon energy.", "These are the figures of the magnetic order that is given, and can change much with that order. The plasma energy and colour can be far off if the moments are false.", "The lowest plasmon is taken as the first energy at which ε₁ rises through zero with an ε₂ under 2, or under 5 if that zero is sharp. The strongest peak of energy loss can lie far higher. Over 8 eV ε₁ often grazes zero, so the plasmon can be many eV wide, and another zero could have counted. Its energy hasn't been tested against measurement."], "caution": "The crystal's structure or ground state is in some doubt; see the notes after the results.", "structure": {"cell": {"a": 4.205, "c": 5.276}, "sites": [["V", "1a", 0, 0, 0], ["V", "1b", "1/3", "2/3", 0.4672], ["Ru", "1a", 0, 0, 0.4877], ["Ru", "1c", "2/3", "1/3", 0.2285], ["Rh", "1b", "1/3", "2/3", 0.9681], ["Rh", "1c", "2/3", "1/3", 0.7299]], "relaxed_in": "r²SCAN", "starting_structure": "a calculated one from the Alexandria database"}, "values": {"unscreened_plasma_energy_of_free_electrons_eV": 3.49, "least_unscreened_plasma_energy_over_polarisations_eV": 3.03, "polarisation_of_plasmon_and_onset": "along c", "lowest_plasmon_eV": 10.3, "interband_onset_eV": null, "reflectance_percent": {"450 nm": 69, "550 nm": 69, "633 nm": 65, "650 nm": 65}, "permittivity_at_633_nm": {"ε1": 11, "ε2": 52}, "interband_ε2": {"0.5 eV": 104, "0.75 eV": 65, "1 eV": 56, "1.25 eV": 52, "1.5 eV": 57, "2 eV": 52, "3 eV": 34, "5 eV": 9.1}, "colour_CIELAB": {"L*": 86, "a*": -1, "b*": -1, "C*": 2}, "sunlight_absorbed_by_an_opaque_piece_percent": 32, "daylight_through_a_10_nm_film_percent": 6, "width_of_hyperbolic_range_eV": 0.0, "absorption_of_a_small_sphere_in_water_um2_per_um3": {"400 to 700 nm": 5.9, "700 to 1350 nm": 2.3}, "mean_interband_ε2_from_800_to_2500_nm": 61}, "ground_state": {"method": "r²SCAN", "program": "dft", "energy_above_hull_meV_per_atom": 45, "magnetic_order": "ferromagnetic", "kind_of_order_is_decided_in_this_method": false}, "notes_on_the_results": {"notes": ["The free electrons' plasma energy is 3.49 eV (3.0 across c and 4.3 along c). The plasmon is given for light polarised along c, where the crystal conducts best. That polarisation's ε₁ first rises through zero at 1.47 eV, but with an ε₂ of 36 that is too damped to count as a plasmon. The lowest zero that is sharp, or has little loss, is the plasmon at 10.30 eV.", "For light polarised along c, the ε₂ of the transitions between bands is already over 1 at 0.3 eV, the lowest energy that is looked at, so no onset is given. A clear window, in which it stays under 1 just above the plasmon, is looked for only where the plasmon lies under 5 eV.", "The absorption of a small sphere of it in water has no strong, clear peak between 0.5 and 5 eV, but rises to 46 μm² per μm³ by 5 eV. The sphere's plasmon needs ε₁ near −3.5 and a small ε₂.", "From 0.3 eV, the lowest energy that is looked at, to 1.47 eV, ε₁ is negative for one polarisation and positive for another, and that is the widest of several such stretches. But to count as hyperbolic it has to be larger in size than ε₂ in both, and no such range is 0.05 eV wide. Within that stretch it comes nearest at 0.60 eV, where ε is 27 + 59i across c and −56 + 126i along c.", "The remaining notes are on the crystal's structure and ground state.", "The magnetic order is undecided, since the lowest states are too close to rank with confidence. DFT often gives a metal weak moments that the real one lacks, so this one's may not be real."]}, "run_times": {"this_property": ["r²SCAN single point with independent-particle optics (6 atoms, 1,152 k-points, 103 bands, k·p interpolation between the k-points, spin-polarised): 6.7 min on 4 vCPUs (Intel Xeon)."]}}